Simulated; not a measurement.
{"formula": "MgZnSeS", "space_group": "P3m1", "property": "lattice thermal conductivity", "of": {"temperature_K": 600}, "method": {"name": "the phonons' Boltzmann equation with three-phonon, four-phonon and isotope scattering, and wave-like tunnelling between branches, on forces from r²SCAN", "program": "The DFT code, phono3py 4.13 and FourPhonon 1.3, with our own scripts for the force constants", "known_error": "In our tests near 300 K, some in PBEsol, crystals that were too anharmonic for this method or had imaginary modes came out at 0.3 to 4 times the measured value."}, "notes": ["Mg and Zn are ordered here on sites with like surroundings, over which a real sample may mix them at random. The conductivity is the ordered model's. Scattering by disorder is left out, so the disordered alloy's may be several times lower, above all where it mixes unlike masses.", "Wavevectors q are in the reciprocal axes of the conventional cell.", "The remaining notes are on the crystal's structure and ground state.", "The gap in r²SCAN is typically 20 to 30% too narrow, by our tests."], "caution": "Some of these results are doubtful; see the notes after them.", "structure": {"cell": {"a": 4.017, "c": 6.525}, "sites": [["Mg", "1a", 0, 0, 0], ["Zn", "1b", "1/3", "2/3", 0.4746], ["Se", "1a", 0, 0, 0.6025], ["S", "1b", "1/3", "2/3", 0.116]], "relaxed_in": "r²SCAN", "starting_structure": "a calculated one, made by putting other elements into a structure from the Materials Project or the Crystallography Open Database and relaxing it with the learned potential PET-OMat"}, "values": {"conductivity_W_per_m_K": null}, "ground_state": {"method": "r²SCAN", "program": "dft", "energy_above_hull_meV_per_atom": 24, "magnetic_order": "none"}, "notes_on_the_results": {"notes": ["The conductivity isn't settled, since in displacements as large as thermal motion's at 600 K the cubic forces are 31.0% of the harmonic ones, and we trust force constants of the lattice at rest only up to 30%. Its phonons' widths are on average 2.7% of their frequencies. The fitted force constants give no imaginary phonon.", "The solution itself came to 7.35 W/(m K), as a mean over directions. That and the figures below may be far off, and count as no values. In our tests, crystals that were too anharmonic mostly came out at 0.4 to 0.9 times their measured conductivities, but CuI at 4 times. The force constants were fitted to the forces in 150 randomly displaced supercells, with Born charges found by perturbation theory with r²SCAN.", "By direction, the solution came to 8.11 W/(m K) in the plane of a and b, and 5.85 along c.", "The heat capacity is 1.77 MJ/(m³ K). In displacements as large as classical thermal motion's, the cubic forces are 31% of the harmonic ones. The strongest bonds set that figure, which says little of a loosely held atom. Over all the modes, most of which carry little heat, the phonons' widths are on average 2.7% of their frequencies, and would be 1.5% without four-phonon scattering. Four-phonon collisions make 24% of the scattering of those that carry the heat.", "Half of the heat is carried by phonons below 51 cm⁻¹, and nine tenths below 136, in a spectrum that reaches 389 and whose widest gap runs from 242 to 263. Half is carried by free paths of over 44 nm, in modes that hold 1.7% of the heat capacity. Half is carried by phonons that are faster than 2.4 km/s, and half by those that live longer than 18 ps. These medians follow whichever modes still carry the heat, so more scattering can raise them.", "By frequency, in steps of 20 cm⁻¹ from zero, the shares of the heat are 12, 26, 20, 14, 8, 6, 6, 3 and 2%, with 4% above 180. By branch, counted from the lowest at each wavevector, the first 6 carry 26, 28, 23, 10, 8 and 2%, and the other 6 together 3%.", "These are the 8 modes with the largest shares of the heat on this mesh of 3,971 wavevectors, each with its number of equivalent wavevectors, its frequency, speed and lifetime, and their joint share: branch 3 at q = (1/19, 0, 0), ×6, 26 cm⁻¹, 5.0 km/s, 110 ps, 4.8%; branch 2 at q = (1/19, 0, 0), ×6, 13 cm⁻¹, 2.5 km/s, 260 ps, 2.9%; branch 3 at q = (0, 0, 1/11), ×2, 25 cm⁻¹, 5.4 km/s, 140 ps, 2.5%; branch 3 at q = (0, 1/19, 1/11), ×6, 33 cm⁻¹, 4.7 km/s, 62 ps, 2.0%; branch 1 at q = (1/19, 0, 1/11), ×6, 17 cm⁻¹, 2.5 km/s, 220 ps, 2.0%; branch 2 at q = (0, 1/19, 1/11), ×6, 19 cm⁻¹, 3.1 km/s, 120 ps, 1.7%; branch 1 at q = (1/19, 0, 0), ×6, 12 cm⁻¹, 2.3 km/s, 140 ps, 1.4%; branch 3 at q = (1/19, 0, 1/11), ×6, 33 cm⁻¹, 4.5 km/s, 45 ps, 1.4%. The modes nearest Γ also stand for the longer waves that the mesh misses, so their shares, and those of the lowest frequencies, depend on the mesh. The four-phonon rates are sampled at random, so the lifetime and share of a mode that is scattered mostly that way can be far off.", "It would be 36% higher without four-phonon scattering, 2% higher with one isotope of each element, and 3% lower by relaxation times, which treat every collision as resisting the flow. Tunnelling between modes gives 2% of it, or 0.12 W/(m K), which is left out of the shares of the heat above. Our own correction for the longest sound waves, which phono3py's mesh samples poorly, gives 9% of the conductivity. In grains of 100 nm, whose walls scatter every phonon, it is 4.55 W/(m K), or 62% as much. Of the heat in those grains, tunnelling aside, half is carried below 71 cm⁻¹ and nine tenths below 155, and the lowest three branches carry 66%. With the bulk crystal's tunnelling, the conductivity within such a grain is 5.33 W/(m K) along a, 5.33 along b and 2.99 along c.", "By the fitted force constants, the lowest optical mode at Γ is 73 cm⁻¹, moving the atoms mostly perpendicular to c, with 39% of its kinetic energy on S, 33% on Mg, 15% on Zn and 13% on Se; and the lowest mode of the waves that double the cell, at A, is 39 cm⁻¹, moving the atoms mostly perpendicular to c, with 49% of its kinetic energy on Se and 45% on Zn. Under 40 cm⁻¹ the fit can be off by tens of cm⁻¹, and can hide a weak instability.", "A separate calculation of its harmonic spectrum, by frozen waves, found no imaginary mode at its own wavevectors."]}, "run_times": {"this_property": ["Drawing of randomly displaced supercells: 1 s on 4 vCPUs (Intel Xeon).", "r²SCAN single point, 24 runs: from 8 s (32 atoms, 12 k-points) to 38 s (32 atoms, 36 k-points) on 16 vCPUs, summing to 6.2 min.", "r²SCAN single point, 130 runs: from 12 s (16 atoms, 18 k-points) to 33 s (24 atoms, 18 k-points) on 4 vCPUs (AMD EPYC), summing to 45 min.", "r²SCAN DFPT permittivity and Born charges with their ground state (4 atoms, 196 k-points, further k-points of its own for the field's response): 26 s on 4 vCPUs (AMD EPYC).", "phono3py and FourPhonon, phonon Boltzmann transport with three-phonon scattering and randomly sampled four-phonon processes, after a fit of force constants to given forces (4 atoms, 3,971 three-phonon q-points): 5.5 min on 16 vCPUs (AMD EPYC).", "Together these used 6.2 vCPU-hours."]}}